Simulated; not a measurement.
{"formula": "Rb2NiMnS4", "space_group": "Fddd", "property": "band gap", "method": {"name": "HSE06, without phonons or spin–orbit coupling", "program": "dft", "known_error": "In our tests HSE06 left no gap in two magnets that are measured to have one of about 1 eV or more."}, "notes": ["The calculation keeps the crystal's symmetry, so it could miss a gap that needs orbitals or charges to order, or atoms to pair.", "The remaining notes are on the crystal's structure and ground state.", "Without a U, r²SCAN+rVV10 can turn an insulating sulfide or selenide with moments into a metal, as r²SCAN did GaV₄S₈ in our tests, though most such metals had no gap in HSE06 either.", "r²SCAN+rVV10 can give a metal moments that are too large, or that the real one lacks, and can choose the wrong order."], "values": {"band_gap_eV": 0.0}, "structure": {"origin_choice": 2, "cell": {"a": 5.416, "b": 12.986, "c": 23.162}, "sites": [["Rb", "16g", 0.125, 0.125, 0.3027], ["Ni", "8a", 0.125, 0.125, 0.125], ["Mn", "8b", 0.125, 0.125, 0.625], ["S", "32h", 0.1223, 0.281, 0.8224]], "relaxed_in": "r²SCAN+rVV10", "starting_structure": "a calculated one from the Alexandria database"}, "ground_state": {"method": "r²SCAN+rVV10", "program": "dft", "energy_above_hull_meV_per_atom": 54, "band_gap_eV": 0.0, "magnetic_order": "antiferromagnetic"}, "run_times": {"this_property": ["HSE06 single point with band energies, 2 runs (16 atoms, 75 k-points, bands at 8 k-points, spin-polarised): 1.9 to 4.0 min each on 32 vCPUs.", "PBEsol+U single point, 4 runs (16 atoms, 9 k-points, spin-polarised): 7 to 11 s each on 4 vCPUs (Intel Xeon), summing to 38 s.", "PBEsol+U search for the lowest filling of the orbitals (16 atoms, 9 k-points, spin-polarised, light settings): 26 s on 4 vCPUs (Intel Xeon).", "Together these used 3.3 vCPU-hours."]}}